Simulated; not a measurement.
{"formula": "La2MgHf", "space_group": "P4/mmm", "property": "optical response and colour of a metal", "method": {"name": "r²SCAN", "program": "dft", "known_error": "In our tests on 21 metals, its reflectance near 633 nm missed the measured one by 4 percentage points in the median, but by 19 to 28 in copper, TiN and AuAl₂, and in an earlier test by 38 in VN."}, "notes": ["The spectrum is that of independent particles, without local fields or spin–orbit coupling. The free electrons' damping isn't calculated, but taken as 0.1 eV. The transitions between bands are smeared by 0.1 eV, and their lifetimes, which would smooth peaks and dips, are left out.", "A reflectance is a flat surface's at normal incidence, and the colour is that of its mirror reflection in daylight. They and ε are means over polarisations. The film is free-standing and has that mean ε, and the sunlight is AM1.5G. The sphere is far smaller than the wavelength, and a value for a range is a mean over photon energy.", "r²SCAN misplaces the f levels of La, so the transitions from or to them are unreliable.", "The lowest plasmon is taken as the first energy at which ε₁ rises through zero with an ε₂ under 2, or under 5 if that zero is sharp. The strongest peak of energy loss can lie far higher. Over 8 eV ε₁ often grazes zero, so the plasmon can be many eV wide, and another zero could have counted. Its energy hasn't been tested against measurement."], "structure": {"cell": {"a": 3.443, "c": 10.039}, "sites": [["La", "2g", 0, 0, 0.2587], ["Mg", "1c", 0.5, 0.5, 0], ["Hf", "1d", 0.5, 0.5, 0.5]], "relaxed_in": "r²SCAN", "starting_structure": "a calculated one from the Alexandria database"}, "values": {"unscreened_plasma_energy_of_free_electrons_eV": 3.95, "least_unscreened_plasma_energy_over_polarisations_eV": 2.99, "polarisation_of_plasmon_and_onset": "across c", "lowest_plasmon_eV": 11.48, "interband_onset_eV": null, "reflectance_percent": {"450 nm": 61, "550 nm": 68, "633 nm": 71, "650 nm": 71}, "permittivity_at_633_nm": {"ε1": -15, "ε2": 22}, "interband_ε2": {"0.5 eV": 80, "0.75 eV": 57, "1 eV": 47, "1.25 eV": 36, "1.5 eV": 33, "2 eV": 21, "3 eV": 9.7, "5 eV": 4.5}, "plasmonic_quality_−ε1/ε2_at_633_nm": 0.68, "colour_CIELAB": {"L*": 86, "a*": 0, "b*": 5, "C*": 5}, "sunlight_absorbed_by_an_opaque_piece_percent": 32, "daylight_through_a_10_nm_film_percent": 22, "width_of_hyperbolic_range_eV": 0.0, "absorption_of_a_small_sphere_in_water_um2_per_um3": {"400 to 700 nm": 16, "700 to 1350 nm": 3.8}, "mean_interband_ε2_from_800_to_2500_nm": 48}, "ground_state": {"method": "r²SCAN", "program": "dft", "energy_above_hull_meV_per_atom": 170, "magnetic_order": "none"}, "notes_on_the_results": {"notes": ["The free electrons' plasma energy is 3.95 eV (4.3 across c and 3.0 along c). The plasmon is given for light polarised across c, where the crystal conducts best. With the transitions between bands, the lowest plasmon lies at 11.48 eV, where that polarisation's ε₁ rises through zero and ε₂, with the free electrons' part, is 0.31.", "For light polarised across c, the ε₂ of the transitions between bands is already over 1 at 0.3 eV, the lowest energy that is looked at, so no onset is given. A clear window, in which it stays under 1 just above the plasmon, is looked for only where the plasmon lies under 5 eV.", "At 633 nm, depending on the polarisation, it reflects 68% across c and 77% along c, a contrast of 9 points.", "The absorption of a small sphere of it in water has no strong, clear peak between 0.5 and 5 eV, but rises to 120 μm² per μm³ by 5 eV. The sphere's plasmon needs ε₁ near −3.5 and a small ε₂.", "From 0.38 eV to 0.46 eV, ε₁ is negative for one polarisation and positive for another. But to count as hyperbolic it has to be larger in size than ε₂ in both, and no such range is 0.05 eV wide. Within that stretch it comes nearest at 0.41 eV, where ε is −85 + 100i across c and 3.9 + 131i along c."]}, "run_times": {"this_property": ["r²SCAN single point with independent-particle optics (4 atoms, 486 k-points, 93 bands, k·p interpolation between the k-points): 53 s on 4 vCPUs (Intel Xeon)."]}}